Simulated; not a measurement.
{"formula": "CuCl", "space_group": "F-43m", "property": "the gap in a hybrid that is tuned to an exact condition in this crystal", "method": {"name": "an optimally tuned hybrid, starting from the crystal as relaxed in r²SCAN", "program": "Our DFT code; Quantum ESPRESSO 7.5 and the patched development version 8.0dev_s227 for the tuning; Wannier90 4.0.3", "run_in": "an optimally tuned hybrid with spin–orbit coupling", "in_general": "It is a PBE-based variant of Wing et al.'s hybrid (arXiv:2012.03278). Exact exchange has a share 1/ε∞ at long range. At short range it is tuned until removing an electron from a valence Wannier function costs its level's depth. Elements beyond Ni bring spin–orbit coupling. On 16 simple solids' measured cells, ours missed measured gaps by 0.13 eV on average, 0.4 at worst, allowing for omitted zero-point motion. Quantum ESPRESSO gives the energies, Wannier90 the function, pydefect the images' term and our DFT code the bands. Our own scripts find the share and the function's level and spread, and take spin–orbit coupling and off-mesh edges from a simpler hybrid.", "caveats": ["With r²SCAN's permittivity in place of a hybrid's, this version's gaps lay 0.1 eV under the published method's on average in 16 solids, and 0.3 eV under at most."]}, "notes": ["The crystal as relaxed in r²SCAN was calculated, with no atom moved, in a hybrid based on PBE whose share of exact exchange changes smoothly with the distance between electrons, from one value to another, and is half-way at 1.3 Å. That distance, set by a range parameter of 0.2 per bohr, is held fixed. Quantum ESPRESSO and Wannier90 tuned the share, and our DFT code gave the bands.", "The share at short range was tuned on a Wannier function of the topmost isolated valence bands (5 per formula unit), the one whose mean level was highest in a first trial. Its centre is at Cu, and its spread is 1.26 Å²."], "values": {"band_gap_by_the_optimally_tuned_hybrid_in_eV": 3.41, "excess_of_the_least_direct_gap_over_the_band_gap_by_the_optimally_tuned_hybrid_in_eV": 0, "tuned_share_of_exact_exchange_at_short_range_in_%": 33.1, "spread_of_the_Wannier_function_that_it's_tuned_on_in_Å²": 1.26}, "structure": {"cell": {"a": 5.357}, "sites": [["Cu", "4a", 0, 0, 0], ["Cl", "4c", 0.25, 0.25, 0.25]], "relaxed_in": "r²SCAN", "starting_structure": "a measured one from the Crystallography Open Database"}, "notes_on_the_results": {"notes": ["At long range the share is 22.2%, the inverse of the electronic permittivity, which by perturbation theory in r²SCAN is 4.50.", "In exact theory, taking an electron out of the highest filled level costs just that level's depth. A solid's bands are too spread out to show whether a hybrid obeys this, so it is asked of the function. In a cell of 40 atoms, with 0.50 eV added for the hole's periodic images, taking the electron out cost 0.24 eV more than the depth at a share of 29%, and 0.17 eV less than the depth at a share of 36%. A straight line through those gives the tuned share, 33.1%. An error of a tenth in the images' term would move that by 0.9 points.", "Band gap in the tuned hybrid, with spin–orbit coupling: 3.41 eV, direct, at Γ. Without the coupling the band gap is 3.46 eV."]}, "run_times": {"this_calculation": ["Our DFT code, r²SCAN DFPT permittivity and Born charges with their ground state (2 atoms, 8×8×8 k-mesh, 8×8×8 k-mesh for the field's response in a reduced basis): 19 s on 4 vCPUs (Intel Xeon).", "pydefect, image-charge correction: 2 s on 4 vCPUs (AMD EPYC).", "Our DFT code, PBE-based global hybrid single point (2 atoms, 7×7×7 k-mesh): 4 s on 16 vCPUs (Intel Xeon).", "Our DFT code, range-separated hybrid single point (2 atoms, 7×7×7 k-mesh): 4 s on 16 vCPUs (Intel Xeon).", "Our DFT code, r²SCAN+SOC single point with band energies (2 atoms, 7×7×7 k-mesh, with a search for the band edges over many further k-points): 5 s on 4 vCPUs (Intel Xeon).", "Our DFT code, PBE-based global hybrid+SOC single point (2 atoms, 7×7×7 k-mesh): 42 s on 16 vCPUs (Intel Xeon)."]}}